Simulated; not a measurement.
{"material": "amorphous Ge₃₁S₃₆Se₃₃", "nominal_atomic_percent": {"Ge": 31.0, "S": 36.0, "Se": 33.0}, "how_its_cells_were_made": "A learned potential (a NEP) cooled 6 melts of about 100 atoms (starting temperature 1200 K) at 0.7 K/ps, under 0.3 GPa, and another, PET-MAD, annealed them. VASP, in r²SCAN+rVV10 without spin, then relaxed each glass's atoms and volume at 0 K. The melts were cooled under a load, which was chosen to bring six trial glasses near their measured densities. So fast a quench leaves more disorder than a real glass has, and the composition may really crystallise or unmix.", "cell": "Number 2 of 6. One cell's values scatter about the glass's.", "atoms_in_the_cell": {"Ge": 31, "S": 36, "Se": 33}, "structure": {"method": "A learned potential's quench, last relaxed in r²SCAN+rVV10 by our DFT code.", "cubic_cell_side_angstrom": 14.305, "positions_angstrom": {"Ge": [[14.24, 14.06, 11.51], [3.3, 4.14, 7.5], [10.05, 3.36, 1.98], [12.81, 5.86, 2.87], [2.79, 10.31, 7.85], [8.68, 10.74, 14.04], [2.36, 7.58, 9.88], [2.91, 13.03, 1.45], [11.05, 0.26, 2.95], [2.45, 0.82, 12.95], [0.45, 11.24, 6.45], [9.73, 3.9, 8.82], [0.57, 5.29, 5.62], [11.43, 12.0, 12.13], [6.36, 2.81, 8.14], [9.88, 7.09, 7.44], [1.83, 6.13, 2.5], [4.26, 2.82, 10.78], [14.22, 8.47, 0.95], [5.07, 14.03, 3.98], [0.0, 6.87, 11.66], [7.83, 0.99, 3.28], [7.35, 9.2, 1.86], [10.93, 0.78, 10.4], [1.67, 13.74, 4.54], [5.49, 6.27, 1.84], [12.64, 13.38, 5.1], [7.2, 9.21, 7.59], [8.48, 10.92, 10.32], [12.82, 5.54, 8.73], [7.85, 7.12, 4.73]], "S": [[13.57, 11.94, 11.56], [9.65, 6.03, 5.51], [12.77, 5.08, 4.96], [12.97, 8.1, 2.77], [1.59, 6.99, 4.55], [0.54, 5.48, 7.87], [2.72, 2.71, 9.12], [1.68, 12.28, 8.0], [1.58, 0.2, 2.46], [9.15, 14.17, 1.86], [13.09, 5.12, 10.9], [8.93, 5.96, 9.18], [8.98, 2.81, 3.89], [9.36, 9.25, 7.07], [4.41, 12.18, 2.88], [8.4, 8.53, 14.29], [8.52, 9.0, 3.75], [4.03, 14.13, 14.21], [5.58, 0.7, 8.28], [1.25, 11.56, 4.39], [11.72, 3.82, 7.84], [10.6, 14.06, 12.35], [4.22, 10.31, 6.13], [5.24, 3.72, 6.46], [7.24, 9.11, 9.84], [10.86, 0.41, 5.19], [12.57, 11.58, 6.44], [0.17, 4.79, 1.84], [2.22, 6.45, 11.8], [1.06, 9.16, 6.95], [3.55, 0.1, 5.57], [2.04, 7.86, 1.11], [7.48, 11.38, 1.5], [5.19, 0.97, 11.61], [12.5, 12.87, 2.93], [0.04, 0.41, 5.68]], "Se": [[3.77, 9.53, 9.84], [10.67, 13.49, 8.64], [2.22, 13.99, 10.89], [0.16, 0.73, 13.67], [12.04, 7.66, 8.1], [13.22, 1.12, 9.86], [7.19, 13.82, 5.03], [6.6, 3.53, 0.01], [12.99, 7.33, 13.55], [8.89, 3.07, 14.21], [14.19, 10.84, 0.79], [7.45, 11.77, 12.28], [10.69, 10.26, 10.68], [10.97, 11.28, 0.05], [5.07, 8.58, 2.07], [9.78, 2.8, 10.91], [3.69, 4.74, 2.19], [6.26, 7.36, 6.49], [6.63, 0.1, 10.1], [8.54, 2.56, 7.3], [3.61, 6.49, 8.13], [2.02, 11.35, 0.01], [6.1, 4.15, 10.11], [3.0, 3.16, 12.76], [5.66, 1.51, 2.5], [8.49, 12.62, 8.56], [6.04, 11.22, 6.95], [6.31, 5.84, 13.95], [12.06, 2.11, 1.87], [10.66, 5.65, 1.93], [2.02, 3.44, 5.58], [0.17, 8.51, 9.99], [7.03, 5.37, 3.39]]}}, "density": {"method": "The volume that VASP's r²SCAN+rVV10 gave after the learned potential's quench.", "known_error": "It was about 4% under the measured density in 32 chalcogenide glasses and films.", "g_per_cm3": 3.41}, "thermal_conductivity": {"method": "Calculated by the harmonic theory of Allen and Feldman, in r²SCAN+rVV10 without spin, by our plane-wave PAW DFT code. That relaxed the cell's atoms again at its volume, to 0.003 eV/Å, and found its force constants by perturbation theory, at 300 eV and Γ. They were interpolated to 4×4×4 wavevectors, with the long-ranged forces of the Born charges. A mode's diffusivity sums its couplings to the others by the heat flux, and we gave that sum's delta function a Gaussian's standard deviation of 0.53 meV, which is four spacings of the lower half of the modes. The modes have Bose–Einstein statistics, and the structure is frozen at every temperature. Anharmonicity, the long free paths of sound waves, any electrons' heat and a film's interfaces are left out.", "known_error": "It usually reads low, and it failed its check on changes. For about 35 chalcogenide glasses and films at room temperature, it gave a median of about 0.75 of the measured value, and 0.6 to 1.15 for eight in ten. Most bulk selenides read about 0.7, as did Ge₂Sb₂Te₅, the best-measured film, while one laboratory's films and two Te-rich glasses mostly read high. It followed the changes among bulk Ge–Ga–Se glasses, but among like tellurides it did worse than assuming none. Other temperatures are unchecked, and many such glasses soften or crystallise below 600 K.", "at_300_k_w_per_m_k": 0.186, "along_x_y_and_z_at_300_k_w_per_m_k": [0.237, 0.141, 0.18], "by_temperature_w_per_m_k": {"100 K": 0.156, "150 K": 0.171, "200 K": 0.179, "250 K": 0.183, "300 K": 0.186, "400 K": 0.189, "500 K": 0.19, "600 K": 0.191}}, "dielectric_response": {"method": "Perturbation theory in r²SCAN+rVV10 by our DFT code, on one shifted k-point, with the ions' part from the harmonic modes at Γ. One soft mode can dominate that part in a cell.", "known_error": "These weren't checked against measurements, and defect levels in a quenched cell's gap can inflate them. In 99 chalcogenide cells the electronic constant was a median 6% above that of a method in VASP, and the static one 9%.", "electronic_dielectric_constant": 5.15, "static_dielectric_constant": 6.95, "mean_born_charges_e": {"Ge": 2.52, "S": -1.37, "Se": -0.87}}, "run_times": ["r²SCAN+rVV10 relaxation, perturbation theory with a field and Allen–Feldman sums in our DFT code (100 atoms): 712 s on 16 vCPUs (AMD EPYC)."]}